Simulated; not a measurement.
{"material": "amorphous HfSiO₄ on SiGe", "family": "amorphous insulators on silicon, germanium and other cubic channels", "design": {"channel": "SiGe", "host": "Si", "guest": "Hf", "share": 0.5, "nitrogen": 0}, "what": "one periodic stack of amorphous HfSiO₄ and SiGe(001), with two interfaces", "formula": "Hf21Ge44O100Si65", "method": "A stack is periodic, with two abrupt interfaces on SiGe(001), and has no native oxide, interlayer, hydrogen or fixed charge. The insulator has just enough extra anions to take the electrons of the faces' cut bonds. The channel is an unstrained, ordered cell of eight atoms, and not a random alloy. The insulator was melted and quenched between the faces by the learned potential PET-MAD, with every mass set to 25 u, under restraints that keep the channel whole, its back bonds free of anions, the anions apart and the film unpolarised. Then r²SCAN relaxed it for up to about eight steps at one k-point, with the channel's inner planes held, and lined up the two sides by the potentials at their atoms. The insulator's edges are medians over 6 cells of the glass alone, which PET-MAD quenched and r²SCAN relaxed. They are from PBE0 with 1/ε∞ of exact exchange, in one snapshot of PET-MAD's zero-point and 300 K vibrations. The channel's edges are HSE06's at r²SCAN's lattice, with the valence edge raised as spin–orbit coupling raises r²SCAN's. The code is our DFT code, but for the channel's lattice and spin–orbit shift and the glass's ε∞, which are VASP's.", "check_against_measurements": {"summary": "This method failed its check, against internal photoemission from one group on 12 channels and photoemission from seven groups on silicon. Between channels, a change in the insulator's conduction edge over the channel's valence edge was 0.68 eV off (root mean square), where 0.5 was allowed and predicting no change gives 0.70. A change of insulator was 0.69 eV off for electrons, against 0.64, and 0.87 for holes, against 0.92. Without silica, both were about twice as far off as predicting no change. Against internal photoemission, the conduction edges of insulators other than silica lay 0.5 eV too low on silicon, on average, and 0.5 eV too high on germanium. Barriers for holes were 0.7 eV too high on average, and Al₂O₃'s and HfO₂'s on silicon 0.9 to 2.3 eV too high. Nine of the alloy channels weren't compared, SiGe among them. The channel's gap, which the barrier for electrons subtracts, is unchecked, as are the density, the permittivity and the bonds.", "properties": {}}, "caveats": ["The potential feels no long-range field, and it sets where the ions near the interface end up, and so the interface's dipole. Melting eight pairs again in r²SCAN moved their mean barriers by up to 0.7 eV, and the standard errors leave that out.", "A stack has a gap if r²SCAN gives it over 0.3 eV at its one k-point. The others are averaged in, and the mean is unsound if they are the majority.", "By our own rule, a cell is partly crystallised if its cations' strongest Bragg peak is over half a perfect crystal's. Glassy ones have 0.15 to 0.4 of it, and some lie between.", "The hybrid's gaps of these glasses can miss those of real films by about 2 eV either way. Silica's is 9.9 eV against a measured 8.9 (Afanas'ev and Stesmans, 2000)."], "this_stack": {"electron_barrier_ev": 2.758, "hole_barrier_ev": 3.922, "r2scan_gap_at_one_k_point_ev": 0.472}, "mean_of_all_stacks": {"electron_barrier_ev": 2.623, "hole_barrier_ev": 4.057, "percent_with_a_gap": 90.0}, "partly_crystallised": false, "strongest_bragg_peak_of_the_cations": 0.18, "mean_atom_of_the_channel_faces": {"bonds_to_insulator_anions": 1.938, "bonds_to_insulator_cations": 0.0, "bonds_along_the_face": 0.0, "share_with_under_four_bonds": 0.062}, "largest_force_left_ev_angstrom": 0.119, "quench_ps": 13.8, "structure_from_learned_potential": {"lattice_angstrom": [[11.106, 0.0, 0.0], [0.0, 11.106, 0.0], [0.0, 0.0, 32.308]], "sites_fractional": [["Si", 0.9881, 0.9753, 0.4299], ["Ge", 0.2673, 0.2701, 0.4328], ["Si", 0.9999, 0.4836, 0.4245], ["Ge", 0.2579, 0.7723, 0.4216], ["Si", 0.474, 0.9748, 0.4361], ["Ge", 0.7801, 0.2829, 0.4376], ["Si", 0.4779, 0.4851, 0.4319], ["Ge", 0.7718, 0.7801, 0.4256], ["Si", 0.129, 0.3708, 0.3836], ["Ge", 0.3874, 0.1263, 0.3909], ["Si", 0.1165, 0.8822, 0.3814], ["Ge", 0.3814, 0.6229, 0.386], ["Si", 0.6238, 0.3786, 0.3918], ["Ge", 0.8811, 0.1274, 0.3917], ["Si", 0.6181, 0.8861, 0.388], ["Ge", 0.8862, 0.6293, 0.3866], ["Si", 0.0022, 0.2458, 0.3444], ["Ge", 0.252, 0.0096, 0.3445], ["Si", 0.0036, 0.7497, 0.3417], ["Ge", 0.2498, 0.5031, 0.343], ["Si", 0.5087, 0.2519, 0.3462], ["Ge", 0.7477, 0.0087, 0.3459], ["Si", 0.5062, 0.752, 0.3446], ["Ge", 0.7474, 0.5032, 0.3462], ["Si", 0.1223, 0.125, 0.3008], ["Ge", 0.3778, 0.375, 0.3008], ["Si", 0.1223, 0.625, 0.3008], ["Ge", 0.3778, 0.875, 0.3008], ["Si", 0.6223, 0.125, 0.3008], ["Ge", 0.8778, 0.375, 0.3008], ["Si", 0.6223, 0.625, 0.3008], ["Ge", 0.8778, 0.875, 0.3008], ["Si", 0.0027, 0.0, 0.2578], ["Ge", 0.2472, 0.25, 0.2578], ["Si", 0.0027, 0.5, 0.2578], ["Ge", 0.2472, 0.75, 0.2578], ["Si", 0.5027, 0.0, 0.2578], ["Ge", 0.7472, 0.25, 0.2578], ["Si", 0.5027, 0.5, 0.2578], ["Ge", 0.7472, 0.75, 0.2578], ["Si", 0.1223, 0.375, 0.2148], ["Ge", 0.3778, 0.125, 0.2148], ["Si", 0.1223, 0.875, 0.2148], ["Ge", 0.3778, 0.625, 0.2148], ["Si", 0.6223, 0.375, 0.2148], ["Ge", 0.8778, 0.125, 0.2148], ["Si", 0.6223, 0.875, 0.2148], ["Ge", 0.8778, 0.625, 0.2148], ["Si", 0.0027, 0.25, 0.1719], ["Ge", 0.2472, 0.0, 0.1719], ["Si", 0.0027, 0.75, 0.1719], ["Ge", 0.2472, 0.5, 0.1719], ["Si", 0.5027, 0.25, 0.1719], ["Ge", 0.7472, 0.0, 0.1719], ["Si", 0.5027, 0.75, 0.1719], ["Ge", 0.7472, 0.5, 0.1719], ["Si", 0.1223, 0.125, 0.1289], ["Ge", 0.3778, 0.375, 0.1289], ["Si", 0.1223, 0.625, 0.1289], ["Ge", 0.3778, 0.875, 0.1289], ["Si", 0.6223, 0.125, 0.1289], ["Ge", 0.8778, 0.375, 0.1289], ["Si", 0.6223, 0.625, 0.1289], ["Ge", 0.8778, 0.875, 0.1289], ["Si", 0.0083, 0.9952, 0.0869], ["Ge", 0.2537, 0.2456, 0.084], ["Si", 0.008, 0.4977, 0.0852], ["Ge", 0.2483, 0.7475, 0.0828], ["Si", 0.5022, 0.0016, 0.0841], ["Ge", 0.7478, 0.2467, 0.0853], ["Si", 0.4974, 0.5032, 0.0865], ["Ge", 0.7504, 0.7458, 0.088], ["Si", 0.1295, 0.3742, 0.0417], ["Ge", 0.3889, 0.1287, 0.0367], ["Si", 0.1226, 0.8757, 0.04], ["Ge", 0.378, 0.621, 0.0388], ["Si", 0.6131, 0.3732, 0.046], ["Ge", 0.8839, 0.1169, 0.0457], ["Si", 0.624, 0.8667, 0.0462], ["Ge", 0.8853, 0.6283, 0.0449], ["Si", 0.0201, 0.2286, 0.0048], ["Ge", 0.2293, 0.0244, 0.9957], ["Si", 0.9819, 0.7668, 0.999], ["Ge", 0.2697, 0.4744, 0.9924], ["Si", 0.4959, 0.2781, 0.9938], ["Ge", 0.7734, 0.9667, 0.0055], ["Si", 0.5291, 0.73, 0.0013], ["Ge", 0.727, 0.5197, 0.0093], ["Hf", 0.7015, 0.1489, 0.9191], ["O", 0.9177, 0.2419, 0.6461], ["O", 0.9643, 0.896, 0.7289], ["O", 0.6317, 0.6336, 0.9883], ["O", 0.1883, 0.7406, 0.4695], ["Si", 0.0195, 0.6209, 0.9185], ["O", 0.9241, 0.4279, 0.5309], ["O", 0.4375, 0.1059, 0.5684], ["O", 0.2955, 0.6382, 0.733], ["O", 0.1589, 0.1079, 0.5951], ["O", 0.6328, 0.9063, 0.8179], ["Hf", 0.252, 0.8671, 0.8051], ["Hf", 0.5409, 0.5478, 0.8086], ["O", 0.6132, 0.8975, 0.5688], ["O", 0.0741, 0.5286, 0.7549], ["O", 0.417, 0.5974, 0.5824], ["O", 0.466, 0.4729, 0.7574], ["O", 0.998, 0.0173, 0.833], ["Si", 0.9852, 0.4935, 0.7159], ["O", 0.1831, 0.5951, 0.5891], ["Si", 0.2904, 0.2589, 0.8403], ["O", 0.3842, 0.5787, 0.8303], ["O", 0.2962, 0.3514, 0.8782], ["O", 0.6567, 0.5251, 0.8635], ["O", 0.7664, 0.4572, 0.961], ["O", 0.5344, 0.5614, 0.4695], ["O", 0.056, 0.6628, 0.5306], ["Si", 0.0794, 0.1085, 0.8072], ["O", 0.9615, 0.1875, 0.5265], ["O", 0.6819, 0.2669, 0.6434], ["Hf", 0.1004, 0.9999, 0.7268], ["O", 0.8939, 0.3959, 0.4388], ["O", 0.2631, 0.9342, 0.8608], ["O", 0.2321, 0.1808, 0.521], ["Si", 0.5282, 0.1449, 0.8471], ["O", 0.4067, 0.8056, 0.6859], ["O", 0.1081, 0.0843, 0.6723], ["O", 0.6992, 0.0311, 0.9641], ["O", 0.8038, 0.0633, 0.7172], ["O", 0.3858, 0.3651, 0.9807], ["O", 0.2645, 0.9888, 0.9436], ["Hf", 0.0109, 0.5201, 0.5741], ["O", 0.6174, 0.3839, 0.8036], ["O", 0.9084, 0.3752, 0.7299], ["O", 0.8977, 0.5936, 0.6127], ["Si", 0.5976, 0.6672, 0.4976], ["Hf", 0.7926, 0.637, 0.6579], ["O", 0.8813, 0.5236, 0.834], ["Hf", 0.5053, 0.2816, 0.762], ["O", 0.1522, 0.2093, 0.833], ["O", 0.0138, 0.1437, 0.7623], ["O", 0.0835, 0.5306, 0.4619], ["Si", 0.6035, 0.8911, 0.8672], ["O", 0.4164, 0.2021, 0.7159], ["Hf", 0.3039, 0.2191, 0.5747], ["O", 0.7192, 0.8248, 0.887], ["O", 0.4851, 0.3757, 0.6701], ["Si", 0.1793, 0.0146, 0.6337], ["O", 0.7643, 0.2744, 0.492], ["O", 0.9697, 0.4841, 0.9235], ["Si", 0.3627, 0.3028, 0.6841], ["O", 0.216, 0.5103, 0.9436], ["Hf", 0.9182, 0.9127, 0.8748], ["O", 0.5497, 0.9684, 0.6547], ["Si", 0.8632, 0.2947, 0.5299], ["O", 0.7849, 0.0707, 0.6135], ["O", 0.2744, 0.9073, 0.5391], ["Si", 0.875, 0.3867, 0.9398], ["O", 0.2161, 0.865, 0.7296], ["O", 0.6199, 0.2425, 0.8683], ["O", 0.7382, 0.8484, 0.7467], ["O", 0.1849, 0.4822, 0.8203], ["O", 0.813, 0.3073, 0.9028], ["Hf", 0.0908, 0.0714, 0.5253], ["O", 0.9006, 0.6082, 0.7065], ["Si", 0.1484, 0.6212, 0.494], ["Hf", 0.4532, 0.9508, 0.5394], ["O", 0.7956, 0.2799, 0.5741], ["O", 0.1247, 0.7493, 0.8081], ["O", 0.1124, 0.6121, 0.8797], ["Si", 0.423, 0.7394, 0.9163], ["O", 0.0719, 0.0308, 0.4652], ["O", 0.2809, 0.2638, 0.6441], ["Hf", 0.2813, 0.525, 0.8832], ["O", 0.3856, 0.1539, 0.8548], ["O", 0.6641, 0.731, 0.6259], ["O", 0.4292, 0.5977, 0.9109], ["O", 0.6686, 0.6818, 0.8027], ["Hf", 0.0509, 0.5892, 0.8149], ["O", 0.2645, 0.5595, 0.5158], ["Hf", 0.6919, 0.9258, 0.6238], ["O", 0.8047, 0.8504, 0.6706], ["Si", 0.2994, 0.5324, 0.5653], ["O", 0.3769, 0.3867, 0.4445], ["O", 0.6608, 0.3003, 0.7228], ["O", 0.3671, 0.8772, 0.4383], ["O", 0.1378, 0.879, 0.6238], ["Si", 0.7979, 0.2142, 0.6187], ["O", 0.3439, 0.3113, 0.7964], ["O", 0.2689, 0.3791, 0.7131], ["Hf", 0.752, 0.3648, 0.8439], ["O", 0.2795, 0.7707, 0.9153], ["Hf", 0.7751, 0.6564, 0.8602], ["O", 0.5495, 0.1418, 0.7981], ["O", 0.5071, 0.0122, 0.4825], ["O", 0.0696, 0.8937, 0.9066], ["O", 0.5803, 0.2379, 0.9564], ["Hf", 0.5477, 0.7111, 0.5788], ["O", 0.4974, 0.7638, 0.5158], ["O", 0.7039, 0.7271, 0.4707], ["O", 0.3268, 0.3912, 0.5675], ["O", 0.8802, 0.8609, 0.9821], ["O", 0.3957, 0.8132, 0.7729], ["O", 0.8836, 0.8826, 0.4452], ["Hf", 0.8326, 0.2258, 0.7448], ["O", 0.6516, 0.6156, 0.5402], ["O", 0.1163, 0.1365, 0.9847], ["O", 0.937, 0.2863, 0.9685], ["Si", 0.7246, 0.8168, 0.7939], ["O", 0.0457, 0.6866, 0.9627], ["O", 0.1869, 0.0273, 0.7841], ["O", 0.5775, 0.0337, 0.8795], ["Hf", 0.1542, 0.8072, 0.5672], ["Hf", 0.2798, 0.4839, 0.7627], ["O", 0.6928, 0.4939, 0.67], ["O", 0.4136, 0.8382, 0.603], ["O", 0.8213, 0.2513, 0.8041], ["Si", 0.2148, 0.9018, 0.9069], ["Si", 0.4205, 0.9032, 0.6481], ["O", 0.8327, 0.0503, 0.8946], ["Si", 0.6309, 0.3634, 0.6759], ["O", 0.9114, 0.7032, 0.8978], ["O", 0.4813, 0.7924, 0.9589], ["Si", 0.3351, 0.7758, 0.728], ["O", 0.3168, 0.0064, 0.6506], ["O", 0.0591, 0.4489, 0.6756], ["O", 0.8499, 0.8002, 0.8213], ["Si", 0.8269, 0.9197, 0.7145], ["Hf", 0.0871, 0.2964, 0.6472], ["O", 0.0846, 0.3652, 0.5935], ["O", 0.0327, 0.915, 0.5484], ["O", 0.4875, 0.81, 0.8772]]}, "structure_after_r2scan": {"lattice_angstrom": [[11.106, 0.0, 0.0], [0.0, 11.106, 0.0], [0.0, 0.0, 32.308]], "sites_fractional": [["Si", 0.9837, 0.9743, 0.4282], ["Ge", 0.2772, 0.2803, 0.4223], ["Si", 0.9955, 0.4829, 0.425], ["Ge", 0.2535, 0.7727, 0.4208], ["Si", 0.4735, 0.9687, 0.435], ["Ge", 0.7761, 0.2832, 0.4371], ["Si", 0.4777, 0.4868, 0.4305], ["Ge", 0.7698, 0.7784, 0.4259], ["Si", 0.121, 0.3734, 0.3821], ["Ge", 0.3894, 0.1198, 0.3896], ["Si", 0.1141, 0.8808, 0.3811], ["Ge", 0.3784, 0.625, 0.3863], ["Si", 0.6234, 0.3784, 0.3919], ["Ge", 0.8768, 0.1282, 0.3921], ["Si", 0.6181, 0.8813, 0.3879], ["Ge", 0.885, 0.6301, 0.3875], ["Si", 0.9984, 0.2429, 0.3437], ["Ge", 0.2496, 0.0068, 0.3437], ["Si", 0.0021, 0.7483, 0.3414], ["Ge", 0.2505, 0.503, 0.3426], ["Si", 0.5084, 0.2534, 0.3456], ["Ge", 0.7462, 0.0067, 0.3456], ["Si", 0.5045, 0.751, 0.3439], ["Ge", 0.7481, 0.5024, 0.346], ["Si", 0.1223, 0.125, 0.3008], ["Ge", 0.3778, 0.375, 0.3008], ["Si", 0.1223, 0.625, 0.3008], ["Ge", 0.3778, 0.875, 0.3008], ["Si", 0.6223, 0.125, 0.3008], ["Ge", 0.8778, 0.375, 0.3008], ["Si", 0.6223, 0.625, 0.3008], ["Ge", 0.8778, 0.875, 0.3008], ["Si", 0.0027, 0.0, 0.2578], ["Ge", 0.2472, 0.25, 0.2578], ["Si", 0.0027, 0.5, 0.2578], ["Ge", 0.2472, 0.75, 0.2578], ["Si", 0.5027, 0.0, 0.2578], ["Ge", 0.7472, 0.25, 0.2578], ["Si", 0.5027, 0.5, 0.2578], ["Ge", 0.7472, 0.75, 0.2578], ["Si", 0.1223, 0.375, 0.2148], ["Ge", 0.3778, 0.125, 0.2148], ["Si", 0.1223, 0.875, 0.2148], ["Ge", 0.3778, 0.625, 0.2148], ["Si", 0.6223, 0.375, 0.2148], ["Ge", 0.8778, 0.125, 0.2148], ["Si", 0.6223, 0.875, 0.2148], ["Ge", 0.8778, 0.625, 0.2148], ["Si", 0.0027, 0.25, 0.1719], ["Ge", 0.2472, 0.0, 0.1719], ["Si", 0.0027, 0.75, 0.1719], ["Ge", 0.2472, 0.5, 0.1719], ["Si", 0.5027, 0.25, 0.1719], ["Ge", 0.7472, 0.0, 0.1719], ["Si", 0.5027, 0.75, 0.1719], ["Ge", 0.7472, 0.5, 0.1719], ["Si", 0.1223, 0.125, 0.1289], ["Ge", 0.3778, 0.375, 0.1289], ["Si", 0.1223, 0.625, 0.1289], ["Ge", 0.3778, 0.875, 0.1289], ["Si", 0.6223, 0.125, 0.1289], ["Ge", 0.8778, 0.375, 0.1289], ["Si", 0.6223, 0.625, 0.1289], ["Ge", 0.8778, 0.875, 0.1289], ["Si", 0.0037, 0.0, 0.0855], ["Ge", 0.2523, 0.2456, 0.0842], ["Si", 0.0052, 0.4999, 0.0856], ["Ge", 0.2453, 0.7505, 0.083], ["Si", 0.5001, 0.0026, 0.0846], ["Ge", 0.7457, 0.2494, 0.0857], ["Si", 0.4937, 0.5051, 0.0873], ["Ge", 0.7497, 0.7467, 0.0881], ["Si", 0.1254, 0.3747, 0.0428], ["Ge", 0.386, 0.1274, 0.0362], ["Si", 0.1189, 0.8773, 0.0387], ["Ge", 0.3744, 0.6229, 0.0393], ["Si", 0.6086, 0.3749, 0.0473], ["Ge", 0.8791, 0.125, 0.043], ["Si", 0.622, 0.8688, 0.0468], ["Ge", 0.8831, 0.6288, 0.0438], ["Si", 0.0189, 0.2362, 0.0025], ["Ge", 0.2254, 0.0263, 0.9947], ["Si", 0.9744, 0.7718, 0.9983], ["Ge", 0.2644, 0.4739, 0.9951], ["Si", 0.4898, 0.2813, 0.9958], ["Ge", 0.7661, 0.9712, 0.0053], ["Si", 0.5264, 0.7314, 0.0031], ["Ge", 0.7199, 0.5212, 0.011], ["Hf", 0.6876, 0.1524, 0.9188], ["O", 0.9133, 0.2453, 0.6459], ["O", 0.9457, 0.901, 0.7291], ["O", 0.6288, 0.6366, 0.9878], ["O", 0.1751, 0.7411, 0.4674], ["Si", 0.0025, 0.6317, 0.9157], ["O", 0.917, 0.4248, 0.5311], ["O", 0.4293, 0.1073, 0.5658], ["O", 0.2666, 0.6336, 0.7263], ["O", 0.1523, 0.1039, 0.5919], ["O", 0.6029, 0.9062, 0.8182], ["Hf", 0.2359, 0.8671, 0.8026], ["Hf", 0.5203, 0.558, 0.8079], ["O", 0.6019, 0.8989, 0.5681], ["O", 0.0534, 0.5276, 0.7543], ["O", 0.41, 0.5937, 0.5832], ["O", 0.4364, 0.4797, 0.7581], ["O", 0.9818, 0.0236, 0.8303], ["Si", 0.9642, 0.5004, 0.7146], ["O", 0.1748, 0.5969, 0.5882], ["Si", 0.2747, 0.263, 0.8385], ["O", 0.3836, 0.5913, 0.8398], ["O", 0.2812, 0.358, 0.8755], ["O", 0.6444, 0.5352, 0.8616], ["O", 0.7552, 0.4382, 0.966], ["O", 0.5321, 0.5605, 0.4689], ["O", 0.0474, 0.6605, 0.5293], ["Si", 0.0649, 0.1136, 0.805], ["O", 0.9536, 0.1846, 0.5265], ["O", 0.6767, 0.2699, 0.6445], ["Hf", 0.0833, 0.0026, 0.7251], ["O", 0.89, 0.3959, 0.4399], ["O", 0.2534, 0.9302, 0.8586], ["O", 0.2227, 0.181, 0.518], ["Si", 0.5132, 0.1492, 0.847], ["O", 0.3878, 0.8041, 0.6842], ["O", 0.0986, 0.0843, 0.6705], ["O", 0.6921, 0.0333, 0.9631], ["O", 0.7895, 0.0702, 0.7152], ["O", 0.3793, 0.3666, 0.9818], ["O", 0.2578, 0.9973, 0.9413], ["Hf", 0.0012, 0.5216, 0.5734], ["O", 0.5938, 0.3918, 0.8038], ["O", 0.8899, 0.3798, 0.7273], ["O", 0.8879, 0.5961, 0.6122], ["Si", 0.5929, 0.667, 0.4971], ["Hf", 0.7799, 0.641, 0.6564], ["O", 0.8695, 0.5289, 0.832], ["Hf", 0.489, 0.2866, 0.762], ["O", 0.136, 0.214, 0.8316], ["O", 0.9996, 0.1502, 0.7601], ["O", 0.0826, 0.5235, 0.4626], ["Si", 0.586, 0.8936, 0.8684], ["O", 0.4049, 0.2052, 0.7147], ["Hf", 0.2944, 0.2184, 0.5714], ["O", 0.7053, 0.8289, 0.8859], ["O", 0.4727, 0.3772, 0.6687], ["Si", 0.1695, 0.0153, 0.6317], ["O", 0.7576, 0.2722, 0.4915], ["O", 0.9351, 0.5036, 0.9205], ["Si", 0.352, 0.298, 0.6805], ["O", 0.2042, 0.5054, 0.9464], ["Hf", 0.906, 0.9202, 0.873], ["O", 0.5375, 0.9645, 0.6539], ["Si", 0.8555, 0.2918, 0.5297], ["O", 0.7753, 0.0728, 0.6151], ["O", 0.2654, 0.9093, 0.5374], ["Si", 0.8641, 0.3899, 0.939], ["O", 0.1989, 0.8659, 0.7292], ["O", 0.603, 0.2486, 0.8681], ["O", 0.7125, 0.8644, 0.7456], ["O", 0.1853, 0.4957, 0.8154], ["O", 0.799, 0.312, 0.902], ["Hf", 0.0836, 0.0687, 0.5238], ["O", 0.8802, 0.6163, 0.707], ["Si", 0.1421, 0.622, 0.493], ["Hf", 0.4452, 0.952, 0.5374], ["O", 0.7871, 0.2781, 0.574], ["O", 0.1043, 0.7551, 0.8076], ["O", 0.1028, 0.6078, 0.8797], ["Si", 0.4086, 0.7449, 0.921], ["O", 0.0665, 0.0303, 0.4637], ["O", 0.2743, 0.2586, 0.6399], ["Hf", 0.2737, 0.5292, 0.8879], ["O", 0.3701, 0.1585, 0.8539], ["O", 0.6526, 0.7336, 0.6247], ["O", 0.4152, 0.6023, 0.9195], ["O", 0.6527, 0.6873, 0.7997], ["Hf", 0.0424, 0.5907, 0.8146], ["O", 0.262, 0.5708, 0.5155], ["Hf", 0.6801, 0.9278, 0.6227], ["O", 0.7904, 0.8527, 0.6704], ["Si", 0.2914, 0.5343, 0.5646], ["O", 0.3733, 0.3896, 0.4446], ["O", 0.6444, 0.3089, 0.7229], ["O", 0.3616, 0.8774, 0.4388], ["O", 0.1281, 0.8791, 0.6223], ["Si", 0.792, 0.2164, 0.6193], ["O", 0.3232, 0.3081, 0.7932], ["O", 0.2432, 0.368, 0.7063], ["Hf", 0.7317, 0.372, 0.8436], ["O", 0.2647, 0.776, 0.9176], ["Hf", 0.7642, 0.6643, 0.8559], ["O", 0.5359, 0.1482, 0.7979], ["O", 0.5041, 0.0116, 0.4811], ["O", 0.0595, 0.9069, 0.9046], ["O", 0.5704, 0.2392, 0.9574], ["Hf", 0.5376, 0.7105, 0.5776], ["O", 0.4902, 0.7623, 0.5149], ["O", 0.6998, 0.7295, 0.4714], ["O", 0.3132, 0.3923, 0.5647], ["O", 0.8722, 0.8651, 0.9819], ["O", 0.3747, 0.7952, 0.7708], ["O", 0.8794, 0.8834, 0.4448], ["Hf", 0.8169, 0.2314, 0.7437], ["O", 0.6439, 0.615, 0.5401], ["O", 0.1152, 0.141, 0.9847], ["O", 0.9522, 0.2985, 0.9629], ["Si", 0.7001, 0.8263, 0.7925], ["O", 0.0314, 0.6951, 0.9595], ["O", 0.171, 0.0296, 0.7825], ["O", 0.563, 0.0385, 0.8794], ["Hf", 0.1474, 0.8066, 0.5657], ["Hf", 0.2526, 0.4789, 0.7556], ["O", 0.6787, 0.4989, 0.669], ["O", 0.4012, 0.8364, 0.6014], ["O", 0.8011, 0.2615, 0.8025], ["Si", 0.2049, 0.9081, 0.9057], ["Si", 0.4075, 0.9014, 0.6465], ["O", 0.819, 0.056, 0.8931], ["Si", 0.619, 0.3674, 0.6753], ["O", 0.9071, 0.7191, 0.8908], ["O", 0.4693, 0.8001, 0.9629], ["Si", 0.3126, 0.7702, 0.725], ["O", 0.3068, 0.0072, 0.6489], ["O", 0.0412, 0.4613, 0.6747], ["O", 0.8272, 0.8148, 0.8186], ["Si", 0.809, 0.9258, 0.7137], ["Hf", 0.0814, 0.3059, 0.6492], ["O", 0.0765, 0.3705, 0.5952], ["O", 0.0247, 0.9105, 0.5465], ["O", 0.472, 0.8154, 0.8819]]}, "definitions": "The barrier for holes is the channel's valence edge less the insulator's, and that for electrons is the insulator's conduction edge less the channel's. By our own rule, the glass's valence edge passes over one filled level for every 20 anions, which in oxides usually puts it 0.2 to 0.7 eV under the highest, and with nitrogen can put it further. Its conduction edge passes over up to as many empty levels that are spread over fewer than ten atoms.", "run_times": ["r²SCAN and HSE06 on the channel's crystal in our DFT code (8 atoms): 40 s on 16 vCPUs (AMD EPYC).", "melt, quench and vibrations of the glass with PET-MAD, 6 runs (108 atoms): 848 to 2,033 s each on 4 vCPUs (AMD EPYC, Intel Xeon).", "r²SCAN relaxation of the glass in our DFT code, 6 runs (108 atoms): 125 to 521 s each on 16 vCPUs (AMD EPYC, Intel Xeon).", "levels of the glass in our DFT code, once with HSE06 and twice with dielectric-dependent PBE0, 6 runs (108 atoms): 339 to 556 s each on 16 vCPUs (AMD EPYC).", "melt and quench of the insulator on the channel with PET-MAD, 10 runs (230 atoms): 612 to 1,210 s each on 16 vCPUs (AMD EPYC, Intel Xeon).", "r²SCAN relaxation of the stack in our DFT code, 10 runs (230 atoms): 181 to 719 s each on 16 vCPUs (AMD EPYC, Intel Xeon)."]}